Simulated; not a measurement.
{"formula": "KSrCdBr5", "space_group": "C2/c", "property": "effective masses", "method": {"name": "r²SCAN+rVV10 without spin–orbit coupling or phonons, as the bare bands' conductivity masses, averaged over each edge's carriers at 300 K", "program": "The DFT code and BoltzTraP2 26.3.1", "known_error": "We have no test on bands as narrow as its holes', whose masses depend strongly on the functional, and whose real carriers often hop as small polarons, while in our tests the electrons' masses of 12 semiconductors were 8% off HSE06's."}, "notes": ["A carrier's mass is the harmonic mean over directions.", "The distance to the next band is the least at one k-point, among the states within 0.1 eV of the edge.", "The remaining notes are on the crystal's structure and ground state.", "The gap of a halide in r²SCAN+rVV10 is typically 25 to 35% too narrow, by our tests."], "structure": {"cell": {"a": 9.532, "b": 12.845, "c": 10.424, "beta": 112.5}, "sites": [["K", "4e", 0, 0.3546, 0.25], ["Sr", "4a", 0, 0, 0], ["Cd", "4e", 0, 0.6803, 0.25], ["Br", "4e", 0, 0.1048, 0.25], ["Br", "8f", 0.1399, 0.2082, 0.6283], ["Br", "8f", 0.1709, 0.4398, 0.9534]], "relaxed_in": "r²SCAN+rVV10", "starting_structure": "a calculated one from the Alexandria database"}, "values": {"electron_mass_mₑ": 0.45, "electron_masses_by_direction_mₑ": {"along b": 0.43, "at 8° from [101]": 0.45, "at 3° from [10−1]": 0.48}, "electron_density_of_states_mass_mₑ": 0.44, "effective_density_of_conduction_states_at_300_K_per_cm3": 7.3e+18, "conduction_bottom_at": "Γ", "distance_to_the_next_conduction_band_eV": 0.76, "hole_mass_mₑ": 3.5, "hole_masses_by_direction_mₑ": {"at 20° from the normal to the ab plane": 1.9, "along b": 4.3, "at 20° from a": 10}, "hole_density_of_states_mass_mₑ": 3.2, "effective_density_of_valence_states_at_300_K_per_cm3": 1.4e+20, "valence_top_at": "Γ", "distance_to_the_next_valence_band_eV": 0.03}, "ground_state": {"method": "r²SCAN+rVV10", "program": "dft", "energy_above_hull_meV_per_atom": 81, "magnetic_order": "none"}, "run_times": {"this_property": ["r²SCAN+rVV10 single point with band energies, 5 runs (16 atoms, 18 k-points): from 10 s (bands at 33 k-points) to 50 s (bands at 320 k-points) on 16 vCPUs, summing to 2.4 min.", "r²SCAN+rVV10 single point with band energies (16 atoms, 18 k-points, bands at 5 k-points): 23 s on 4 vCPUs (Intel Xeon).", "BoltzTraP2, band interpolation and Boltzmann transport (16 atoms, 8 bands, 355 irreducible k-points): 13 s on 4 vCPUs (AMD EPYC).", "Together these used 41 vCPU-minutes."]}}